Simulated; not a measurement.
{"formula": "Sc2Rh4InGa", "space_group": "P4/mmm", "property": "Bader charges", "method": {"name": "r²SCAN, with Bader's analysis of the density", "program": "our DFT code", "known_error": "In our tests on over 100 crystals, our DFT code's and VASP's mean charges of an element differed by 0.01 e in the median, and by about 0.3 e at most, in perchlorates, where our DFT code's match a calculation with all the electrons."}, "notes": ["A Bader charge is not an oxidation state: in a salt it's usually smaller, and in an alloy it also counts how the atoms share the space.", "Our own script averages the atoms' charges, and gives any maximum of the density on a bond between two like atoms of a non-metal or metalloid to those atoms.", "Electrons between the atoms, as in an electride, count as an atom's unless the density has a maximum there."], "structure": {"cell": {"a": 4.441, "c": 6.308}, "sites": [["Sc", "1a", 0, 0, 0], ["Sc", "1d", 0.5, 0.5, 0.5], ["Rh", "4i", 0, 0.5, 0.2405], ["In", "1b", 0, 0, 0.5], ["Ga", "1c", 0.5, 0.5, 0]], "relaxed_in": "r²SCAN", "starting_structure": "a calculated one from the Open Quantum Materials Database"}, "values": {"mean_charges_e": {"Sc": 1.58, "Rh": -0.98, "In": 0.4, "Ga": 0.34}, "mean_basin_volumes_Å3": {"Sc": 9.6, "Rh": 19.1, "In": 15.7, "Ga": 13.1}}, "ground_state": {"method": "r²SCAN", "program": "our DFT code", "energy_above_hull_meV_per_atom": 10, "magnetic_order": "none"}, "run_times": {"this_property": ["Our DFT code, r²SCAN single point with Bader charges (8 atoms, 720 k-points): 21 s on 4 vCPUs (AMD EPYC)."]}}